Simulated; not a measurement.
{"step": "HCHO* → HCO* + H*", "covered_by": "CH2CHCH2*, 3 in the cell, or 2.9 a nm²", "face": "Ir(111)", "about": "Part of a network of reactions for the thermal atomic layer deposition of Ir on itself. The slab was cut from the crystal at rev-vdW-DF2's lattice (a = 3.859 Å), and is 11.1 Å thick, with its lowest 67% of atoms held. In rev-vdW-DF2's tests of this slab with Cl, CO and an adatom, a finer k-mesh than the energies' moved an energy of adsorption by up to 0.02 eV (1.0%), a wider cell (where the site was the same) by 0.05 eV (2.3%), and more held layers by 0.06 eV (2.9%), where the percentages are of those energies' mean size.", "method": "Plane-wave PAW DFT in our DFT code. rev-vdW-DF2 made the structures and vibrations, from starts that learned potentials proposed, and r²SCAN+rVV10, optB88-vdW and RPBE are single points on those structures. optB88-vdW is close kin to rev-vdW-DF2, so their agreement shows little. RPBE has no dispersion, so it binds large fragments too weakly, to the slab and to each other. A star marks what is adsorbed. Energies are electronic, with no zero-point energy unless they say so. PET-MAD ran with D3 dispersion. The slab is Ir96, with its lowest 64 atoms held, in a cell of 1.03 nm² by 27.5 Å, with a dipole correction. Its k-mesh is 2×2 shifted for structures and 3×3 shifted for energies, which are extrapolated from a Gaussian smearing of 0.2 eV. Each energy had a search for lower electronic states. rev-vdW-DF2's also tested for a magnet, and the other methods have spin only where it found one. In a bond or a structure the slab's atoms are marked (s) and the layer's (l), and z is from the slab's highest atom under the layer alone. Atoms count as bonded within 1.22 times the sum of their covalent radii plus 0.1 Å, and hollows of different stacking aren't told apart. Wavenumbers are with the slab held still, so by the reduced mass the stretch of a bond to one of its atoms is too low, by up to about half where that atom is much the lighter. The layer is held still too, so the stretch of a heavy atom's bond to one of its light atoms can be several times too low. The layer's copies are spectators, and whatever the equation names is added to them. Every structure has that same count, which stay whole on the slab but are arranged anew, and its energy is taken against the layer alone, as its own search arranged it, which needn't be the lowest way. What is added can squeeze the spectators into the rest of a small cell, which can cost more than on a wide face at this coverage. Only a metal atom that is added, bare or in a complex, may bond to spectators, and not if one of its ligands is their like. Any other bond to one counts as another species, and so as another step. Whether such a layer would form, or last at a process's temperature, isn't tested here. Each reactant and product is at its lowest found, in a cell of its own with the whole layer.", "the_layer_alone_in_rev-vdW-DF2": {"copies_by_their_bonds": {"C to 1 Ir (×3)": 3}}, "search": "The learned potential PET-MAD began 18 scans and 40 guesses with the bonds half made, tried tops in 64 further arrangements of the spectators, and refined the lowest. DFT tried 3 of its lowest paths, and a lower one may exist. Moves between sites, of the spectators too, are taken to be faster than the step.", "known_errors": ["Against 15 barriers of small molecules on Ru, Rh, Ir and NiAl, derived from measurements (three are those of functionals that match molecular beams, one of them RPBE), the mean absolute error was 0.41 eV (46% of the mean size) in rev-vdW-DF2, 0.50 (55%) in r²SCAN+rVV10, 0.35 (39%) in optB88-vdW and 0.16 (18%) in RPBE. On average rev-vdW-DF2 put the 7 from the gas 0.56 eV (77%) too low, the 5 splittings on the surface 0.29 eV (31%) too low and the 3 recombinations 0.28 eV (22%) too high. In rev-vdW-DF2, 29 differences between them of over 0.2 eV (0.87 on average) were 58% off, and 86% had the right sign. So rev-vdW-DF2 missed our pass mark (0.2 eV and 25%, with differences under 50% off and 85% right in sign). RPBE met it. Trends between faces are barely tested. No measured case had a halogen, a precursor or a large ligand, or was on Mo or a silicide.", "That check is of clean faces. Among spectators only two values were checked, water's binding among O on Ru and CO's barrier to burning among O on Rh (with 0.44 of a layer, against the measured 0.5), and the mean absolute error was 0.18 eV (20% of the mean size) in rev-vdW-DF2, 0.33 (37%) in r²SCAN+rVV10, 0.18 (21%) in optB88-vdW and 0.27 (30%) in RPBE. These are too few for a pass.", "A lower arrangement may exist. A fragment that is no step's reactant has seldom had such a start.", "Of 161 random states and tops on covered faces, a search twice as long from another seed found one lower by over 0.1 eV for 29 (18%), by 1.12 eV at most, and only a higher one for 25. It found one for 1 of the 2 that had none.", "In 14 random cases with no spin in the narrower cells, VASP's r²SCAN+rVV10 gave the saddles' heights over their two ends within 0.008 eV of this program's on average (1.0% of their mean size), and 0.04 eV at worst."], "outcome": "The top is a saddle that was converged on DFT's forces, with a negative curvature along its mode. DFT relaxations from its two sides gave the structures before and after it. Those could stop at 0.05 eV/Å, so either may be a shelf and no true minimum. The saddle's mode hardly changes the reacting C–H distance, so it's mainly another motion, such as a turn, a slide or an approach to the slab.", "top_above_the_reactants_eV": {"covered": {"rev-vdW-DF2": 0.11, "r²SCAN+rVV10": 0.1, "optB88-vdW": 0.15, "RPBE": 0.15, "range": "0.05 eV, 39% of their mean size (0.05 eV without RPBE)"}, "clean": {"rev-vdW-DF2": 0.18, "r²SCAN+rVV10": 0.21, "optB88-vdW": 0.2, "RPBE": 0.14}}, "top_above_the_free_molecule_eV": {"covered": {"rev-vdW-DF2": -0.94, "r²SCAN+rVV10": -1.21, "optB88-vdW": -0.83, "RPBE": 0.23, "range": "1.44 eV, 179% of their mean size (0.38 eV without RPBE)", "signs": "differ, but only by RPBE's"}, "clean": {"rev-vdW-DF2": -0.89, "r²SCAN+rVV10": -1.12, "optB88-vdW": -0.83, "RPBE": -0.12}}, "top_above_the_products_eV": {"covered": {"rev-vdW-DF2": 0.74, "r²SCAN+rVV10": 0.84, "optB88-vdW": 0.74, "RPBE": 0.7, "range": "0.14 eV, 19% of their mean size (0.10 eV without RPBE)"}, "clean": {"rev-vdW-DF2": 0.81, "r²SCAN+rVV10": 0.92, "optB88-vdW": 0.81, "RPBE": 0.83}}, "reaction_energy_eV": {"covered": {"rev-vdW-DF2": -0.63, "r²SCAN+rVV10": -0.75, "optB88-vdW": -0.59, "RPBE": -0.55, "range": "0.20 eV, 32% of their mean size (0.16 eV without RPBE)", "signs": "agree"}, "clean": {"rev-vdW-DF2": -0.62, "r²SCAN+rVV10": -0.71, "optB88-vdW": -0.61, "RPBE": -0.69}}, "rise_of_the_top_from_the_clean_face_eV": {"rev-vdW-DF2": -0.05, "r²SCAN+rVV10": -0.09, "optB88-vdW": 0.0, "RPBE": 0.36, "range": "0.45 eV, 360% of their mean size (0.09 eV without RPBE)", "signs": "differ, but only by RPBE's"}, "rates": {"about": "By transition-state theory, at kT/h over the highest in free energy of the top and the two sides, with no tunnelling, diffusion or count of equivalent paths. Where two fragments meet, a constant is per site, and is to be multiplied by both coverages. The adsorbate's atoms vibrate harmonically on a rigid slab, with imaginary modes and those under 50 cm⁻¹ raised to that, which understates the entropy of what is loosely bound. They leave out the layer's own vibrations and the entropy of its arrangements.", "°C": [200, 300, 400], "forward": {"rev-vdW-DF2_zero_point_change_to_the_top_eV": -0.06, "rev-vdW-DF2_prefactor_over_the_top_at_300_°C_per_s": "2.5e+12", "log10_rate_constant_per_s": {"rev-vdW-DF2": [11.8, 11.9, 12.0], "r²SCAN+rVV10": [12.0, 12.1, 12.1], "optB88-vdW": [11.4, 11.6, 11.7], "RPBE": [11.5, 11.6, 11.8], "range": [0.6, 0.5, 0.4], "range_without_RPBE": [0.6, 0.5, 0.4]}}, "backward": {"rev-vdW-DF2_zero_point_change_to_the_top_eV": 0.03, "rev-vdW-DF2_prefactor_over_the_top_at_300_°C_per_s": "2.7e+12", "log10_rate_constant_per_s": {"rev-vdW-DF2": [4.1, 5.6, 6.6], "r²SCAN+rVV10": [3.1, 4.7, 5.8], "optB88-vdW": [4.2, 5.6, 6.6], "RPBE": [4.7, 6.0, 7.0], "range": [1.6, 1.3, 1.2], "range_without_RPBE": [1.1, 0.9, 0.8]}}, "from_the_gas": {"about": "Of an ideal gas that is trapped at every collision, and then either leaves or takes this step, on 15 sites a nm². It assumes a free way to where the path begins, which may be a ready hole in the layer, so the real chance may be orders of magnitude lower.", "collisions_per_site_and_s_at_10_Pa": [15000.0, 13000.0, 12000.0], "log10_chance_per_collision_if_the_way_in_is_free": {"rev-vdW-DF2": [0.0, 0.0, 0.0], "r²SCAN+rVV10": [0.0, 0.0, 0.0], "optB88-vdW": [0.0, 0.0, 0.0], "RPBE": [-7.4, -6.9, -6.5], "range": [7.4, 6.9, 6.5], "range_without_RPBE": [0.0, 0.0, 0.0]}}}, "in_rev-vdW-DF2": {"apart": {"HCHO*": "C to 1 Ir; O to 1 Ir", "HCO*": "C to 1 Ir; O to 1 Ir", "H*": "H to 1 Ir"}, "along_the_path": {"before": {"eV_against_the_top_on_the_structures_mesh": -0.11, "parting_C1–H3_Å": 1.11, "bonded": "C to 1 Ir; O to 1 Ir"}, "top": {"eV_against_the_top_on_the_structures_mesh": 0.0, "parting_C1–H3_Å": 1.17, "bonded": "C to 1 Ir; O to 1 Ir"}, "after": {"eV_against_the_top_on_the_structures_mesh": -0.55, "parting_C1–H3_Å": 2.56, "bonded": "C to 1 Ir; H to 1 Ir; O to 1 Ir"}}, "at_the_top": {"bonds_to_the_slab_Å": {"C1–Ir(s)": [2.12], "O4–Ir(s)": [2.04]}, "own_bonds_Å": {"C1–H2": 1.11, "C1–H3": 1.17, "C1–O4": 1.36}, "bader_charge_e": -0.5, "bader_charges_e": {"C1": 0.45, "H2": 0.04, "H3": -0.03, "O4": -0.97}, "work_function_eV": {"the_layer_alone": 4.14, "with_it": 4.28}, "wavenumbers_cm-1": "140i 212 264 411 454 559 983 1088 1139 1331 2194 2879", "to_the_nearest_spectators_Å": ["O4–H(l) 2.40", "O4–H(l) 2.46", "H3–H(l) 2.56"], "structure_Å": "C1 0.00 0.00 1.72; H2 -0.08 0.70 2.58; H3 -0.97 -0.64 1.72; O4 1.08 -0.83 1.78; Ir(s) -0.02 1.09 -0.10; Ir(s) 1.37 -1.25 -0.20; H(l) 3.35 -0.21 2.23; H(l) 2.60 -2.66 2.39; H(l) -2.32 -2.68 2.51"}}, "notes": ["On the clean face, the saddle's mode hardly changes the reacting C–H distance, so it's mainly another motion, such as a turn, a slide or an approach to the slab."], "doubts": ["The barrier to getting through the layer from the gas has no estimate here, and may be what limits this step.", "Some of these results are doubtful; see the notes after them."], "notes_on_the_results": {"doubts": ["In rev-vdW-DF2 1 of 3 starts of HCHO* on the clean face didn't stay as they were. The lowest of those became HCO* + H*, 0.55 eV below the given state, which may be short-lived."]}, "run_times": ["a search for a fragment's layers with the learned potential PET-MAD (152 atoms): 3,305 s on 16 vCPUs (AMD EPYC).", "anneals by molecular dynamics, and relaxations with a learned potential, and not DFT (120 atoms): 92 s on one shared H100.", "relaxations with a learned potential, and not DFT (120 atoms): 2 s on one shared H100.", "rev-vdW-DF2 relaxation of a slab in our DFT code, 5 runs (120 atoms): 122 to 184 s each on 16 vCPUs (AMD EPYC, Intel Xeon).", "rev-vdW-DF2 single point on a slab in our DFT code, with a search for lower electronic states, 4 runs (120 to 124 atoms): 62 to 909 s each on 16 vCPUs (AMD EPYC, Intel Xeon).", "a search for a fragment's poses with the learned potential PET-MAD (100 atoms): 155 s on 16 vCPUs (AMD EPYC).", "a search for a step's saddles with the learned potential PET-MAD, 2 runs (100 to 124 atoms): 637 to 2,083 s each on 16 vCPUs (AMD EPYC).", "a search for a fragment's poses among spectators with the learned potential PET-MAD (124 atoms): 454 s on 16 vCPUs (AMD EPYC).", "rev-vdW-DF2 search for a saddle and its ends in our DFT code, with the learned potential PET-MAD choosing the steps (124 atoms): 1,528 s on 16 vCPUs (Intel Xeon).", "r²SCAN+rVV10 single point on a slab in our DFT code, with a search for lower electronic states, 2 runs (120 to 124 atoms): 245 to 332 s each on 16 vCPUs (AMD EPYC).", "optB88-vdW single point on a slab in our DFT code, with a search for lower electronic states, 2 runs (120 to 124 atoms): 81 to 128 s each on 16 vCPUs (AMD EPYC, Intel Xeon).", "RPBE single point on a slab in our DFT code, with a search for lower electronic states, 2 runs (120 to 124 atoms): 71 to 95 s each on 16 vCPUs (AMD EPYC).", "rev-vdW-DF2 force constants of an adsorbate by finite differences in our DFT code (124 atoms): 512 s on 16 vCPUs (AMD EPYC)."]}